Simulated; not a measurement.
{"formula": "Li6MgBr8", "space_group": "Fm-3m", "property": "band gap under pressure", "method": {"name": "r²SCAN, from cells of slightly less and more volume with the shape and atoms relaxed, at 0 K", "program": "dft", "known_error": "In our tests of r²SCAN on nine mostly stiff crystals without moments, the gap's dE/d ln V was on average 1.0 eV from the measured one and its dE/dP 7 meV per GPa, though a soft crystal's error per GPa can be many times that."}, "notes": ["The remaining notes are on the crystal's structure and ground state.", "The gap of a halide in r²SCAN is typically 25 to 35% too narrow, by our tests."], "structure": {"cell": {"a": 10.98}, "sites": [["Li", "24d", 0, 0.25, 0.25], ["Mg", "4a", 0, 0, 0], ["Br", "8c", 0.25, 0.25, 0.25], ["Br", "24e", 0.2433, 0, 0]], "relaxed_in": "r²SCAN", "starting_structure": "a calculated one from the Materials Project"}, "values": {"gap_slope_with_pressure_meV_per_GPa": 84.2, "gap_slope_with_log_volume_eV": -2.09, "least_direct_gap_slope_with_log_volume_eV": -2.09, "hydrostatic_bulk_modulus_GPa": 24.8}, "ground_state": {"method": "r²SCAN", "program": "dft", "energy_above_hull_meV_per_atom": 4, "band_gap_eV": 5.57, "magnetic_order": "none"}, "notes_on_the_results": {"notes": ["With 2% less and more volume (steps of 0.02 in ln V), and the shape and atoms relaxed, the pressure changes by +0.52 and −0.47 GPa, which is a bulk modulus of 24.8 GPa.", "The r²SCAN gap changes by +40 meV when squeezed and by −44 meV when stretched, so dE/d ln V is −2.09 eV and dE/dP is 84.2 meV per GPa.", "The gap stays direct, so the least direct gap has nearly the same slope."]}, "run_times": {"this_property": ["r²SCAN relaxation in a fixed cell, 3 runs (15 atoms, 5×5×5 k-mesh): from 5 s (1 step) to 8 s (3 steps) on 16 vCPUs (AMD EPYC), summing to 19 s.", "r²SCAN single point with band energies, 3 runs (15 atoms, 3×3×3 k-mesh, bands at 8 k-points): 6 to 8 s each on 4 vCPUs (AMD EPYC), summing to 21 s.", "Together these used 6.5 vCPU-minutes."]}}